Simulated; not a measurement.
{"material": "LaSn₃ on AlAs(110)", "family": "metallic compounds on III–V and II–VI semiconductors", "design": {"semiconductor": "AlAs", "face": "(110)", "contact": "LaSn3"}, "name": "LaSn₃ on AlAs(110)", "semiconductor": "AlAs", "semiconductor_face": "(110)", "contact": "LaSn3", "contact_structure": "relaxed from COD 5910073", "contact_space_group": "Pm-3m", "spin": "none, so any magnetic order is left out", "terminating_element": null, "segregated_element": null, "method": "Periodic cells of alternating semiconductor and contact, each with two interfaces and its own orientation of the contact, which takes the strain. The learned potential PET-MAD chose each cell's endings and arrangement. Our DFT code then relaxed all but the semiconductor's middle in r²SCAN (PAW, 480 eV). A barrier joins r²SCAN's Fermi level to the bulk's HSE06 band edges through the electrostatic potential in that middle, with spin–orbit coupling in the valence edge. It and the interface energy are means of the cell's two interfaces. The interface energy is against the bulk semiconductor and the strained contact, whose strain energy is the learned potential's, at the chemical potentials given, which are in the middle of any range that is left free, and against the pure element for any added atoms. That with no reservoir has each cell at the potentials that favour it least, of those that the two crystals allow. A relaxation has settled once its forces are under 0.12 eV/Å and the next step promises under 0.03 eV, or once they are under 0.35 eV/Å and two steps have gained under 0.03 eV.", "check_against_measurements": {"summary": "This method failed its comparison with measurements on such contacts. Against 47 published barriers of cleanly laid contacts on III–V crystals, nearly all pure metals and two on an antimony-covered face, it was 0.30 eV off (root mean square), and 0.19 eV too low on average. The difference between two contacts on one crystal was 0.22 eV off, which is worse than the 0.17 eV of predicting none, though the difference between two semiconductors under one metal did beat that. These compounds, the ordered alloys and interface energies are unchecked. So these values are this method's, and aren't known to be a real contact's.", "properties": {}}, "notes": ["arsenic's chemical potential is against its layers as r²SCAN relaxed them, which lie much further apart than in grey arsenic", "every interface is clean and at 0 K; the search lets the outer 3 to 4 Å of each crystal mix, which for a reactive metal can take up most or all of the contact, as that may be only 11 Å thick", "the search is short and can miss the lowest arrangement, and the barriers have no image lowering or band bending", "the k-mesh is shifted to leave out the zone's centre, so states at a band's very edge aren't sampled; a negative barrier means that the Fermi level lies in the band, and its size is rough", "VASP supplied the band edges' small steps from the k-mesh to the true extrema, and the spin–orbit shift"], "caution": "Some of these results are doubtful; see the notes after them.", "electron_barrier_eV": 0.96, "hole_barrier_eV": 1.03, "hse06_band_gap_eV": 1.99, "interface_energy_J_per_m2": 0.48, "interface_energy_with_no_reservoir_J_per_m2": 1.11, "values_are": "means over the cells", "cells_without_a_result": 0, "barrier_standard_error_eV": 0.12, "barrier_standard_error_is": "from these cells' scatter", "chemical_potentials_against_the_elements_eV": {"Al": -0.63, "As": -0.63, "La": -1.31, "Sn": -0.44}, "cells": [{"contact_face": "(110)", "contact_strains_percent": [2.4, 2.4], "area_angstrom2": 68.4, "formula": "Al38As41La12Sn25", "electron_barrier_eV": 1.08, "hole_barrier_eV": 0.91, "interface_energy_J_per_m2": 0.36, "rough_electron_barriers_at_the_semiconductors_upper_and_lower_faces_from_the_field_in_its_middle_eV": [1.16, 0.99], "k_mesh": [4, 4, 1], "largest_force_eV_per_angstrom": 0.081, "relaxation_settled": true, "thickest_mixed_layer_angstrom": 0.0, "contact_atoms": 37, "contact_atoms_over_3.6_angstrom_from_the_semiconductors": 24, "structure_from_the_learned_potential": {"lattice_angstrom": [[4.014, 5.676, 0.0], [-8.028, 5.676, 0.0], [2.444, -0.073, 42.427]], "species": ["Sn", "Sn", "Sn", "Sn", "La", "La", "Sn", "La", "As", "As", "Al", "As", "As", "Al", "Al", "Al", "As", "As", "Al", "As", "As", "Al", "Al", "Al", "Al", "Al", "As", "As", "As", "Al", "As", "Al", "As", "Al", "As", "Al", "As", "Al", "As", "Al", "As", "Al", "As", "Al", "As", "Al", "As", "Al", "As", "Al", "As", "Al", "As", "Al", "As", "Al", "As", "Al", "As", "Al", "As", "Al", "As", "Al", "As", "Al", "As", "Al", "As", "Al", "As", "As", "As", "As", "Al", "Al", "Al", "Al", "Al", "As", "Al", "As", "As", "As", "Al", "As", "As", "La", "La", "La", "Sn", "Sn", "Sn", "Sn", "Sn", "Sn", "Sn", "Sn", "La", "La", "Sn", "Sn", "Sn", "Sn", "Sn", "Sn", "La", "La", "Sn", "Sn", "Sn", "Sn", "Sn", "Sn", "La", "La"], "cartesian_positions_angstrom": [[1.061, 5.8, -17.281], [-1.287, 2.568, -17.334], [-4.983, 5.608, -16.726], [-3.186, 8.054, -16.327], [-0.084, 8.46, -15.441], [-4.049, 11.142, -15.253], [-5.786, 7.973, -14.824], [-0.258, 4.319, -14.721], [-1.816, 1.673, -14.023], [-2.0, 6.827, -13.962], [-4.233, 5.906, -13.918], [-3.923, 10.059, -12.235], [-4.099, 4.197, -12.115], [-2.106, 8.438, -12.038], [-5.935, 8.696, -12.021], [-1.96, 2.866, -11.94], [0.015, 4.325, -11.874], [-5.994, 7.112, -10.111], [-3.978, 11.346, -10.137], [-2.034, 7.064, -10.013], [2.023, 7.085, -9.988], [-4.038, 5.647, -10.057], [0.008, 5.714, -9.926], [-5.997, 8.509, -8.05], [-2.035, 8.516, -8.022], [-1.996, 2.847, -8.007], [-4.011, 9.964, -8.072], [-4.024, 4.241, -8.042], [0.015, 4.242, -7.984], [-4.014, 5.676, -6.021], [-2.007, 7.095, -6.021], [-8.028, 5.676, -6.021], [-6.021, 7.095, -6.021], [0.0, 5.676, -6.021], [-2.007, 1.419, -6.021], [-2.007, 8.514, -4.014], [-4.014, 4.257, -4.014], [-6.021, 8.514, -4.014], [-4.014, 9.934, -4.014], [-2.007, 2.838, -4.014], [0.0, 4.257, -4.014], [-4.014, 5.676, -2.007], [-2.007, 7.095, -2.007], [0.0, 0.0, -2.007], [-6.021, 7.095, -2.007], [0.0, 5.676, -2.007], [-2.007, 1.419, -2.007], [-2.007, 8.514, 0.0], [-4.014, 4.257, 0.0], [-6.021, 8.514, 0.0], [-4.014, 9.934, 0.0], [-2.007, 2.838, 0.0], [0.0, 4.257, 0.0], [-4.014, 5.676, 2.007], [-2.007, 7.095, 2.007], [-8.028, 5.676, 2.007], [-6.021, 7.095, 2.007], [0.0, 5.676, 2.007], [-2.007, 1.419, 2.007], [-2.007, 8.514, 4.014], [-4.014, 4.257, 4.014], [2.007, 2.838, 4.014], [-4.014, 9.934, 4.014], [-2.007, 2.838, 4.014], [0.0, 4.257, 4.014], [-4.014, 5.676, 6.021], [-2.007, 7.095, 6.021], [-8.028, 5.676, 6.021], [-6.021, 7.095, 6.021], [0.0, 5.676, 6.021], [-2.007, 1.419, 6.021], [0.004, 4.216, 7.979], [-4.02, 4.245, 8.022], [-4.021, 9.954, 8.072], [-2.016, 8.528, 8.015], [-6.007, 8.503, 8.027], [-2.027, 2.813, 8.077], [0.032, 5.8, 9.827], [3.895, 5.833, 9.982], [-2.033, 7.141, 9.995], [-3.91, 5.552, 10.099], [-5.951, 7.03, 10.049], [1.953, 7.272, 10.214], [-0.156, 4.186, 11.715], [-6.02, 8.73, 11.817], [-3.797, 4.334, 12.225], [-4.558, 10.768, 12.38], [-1.621, 6.828, 12.854], [-1.728, 2.56, 13.511], [-5.876, 5.568, 13.853], [0.978, 5.248, 13.901], [-4.17, 8.493, 13.908], [1.271, 2.74, 15.51], [-2.74, 5.301, 15.618], [-0.565, 8.541, 15.658], [3.473, 5.661, 15.841], [-5.618, 5.427, 17.188], [-1.778, 2.75, 17.078], [-3.627, 8.245, 17.226], [0.273, 5.586, 17.175], [-0.658, 8.386, 18.896], [3.329, 5.402, 18.85], [-2.629, 5.51, 18.9], [1.382, 2.754, 18.757], [-3.642, 8.386, 20.606], [0.34, 5.504, 20.487], [-5.661, 5.577, 20.476], [-1.627, 2.614, 20.397], [-2.623, 5.553, 22.129], [1.392, 2.773, 22.076], [-0.711, 8.393, 22.199], [3.457, 5.524, 22.185], [-5.619, 5.317, 23.822], [-1.755, 2.813, 23.686], [-3.731, 8.217, 24.016], [0.352, 5.609, 23.758]]}, "structure_relaxed_in_r2scan": {"lattice_angstrom": [[4.014, 5.676, 0.0], [-8.028, 5.676, 0.0], [2.399, -0.055, 42.601]], "species": ["Sn", "Sn", "Sn", "Sn", "La", "La", "Sn", "La", "As", "As", "Al", "As", "As", "Al", "Al", "Al", "As", "As", "Al", "As", "As", "Al", "Al", "Al", "Al", "Al", "As", "As", "As", "Al", "As", "Al", "As", "Al", "As", "Al", "As", "Al", "As", "Al", "As", "Al", "As", "Al", "As", "Al", "As", "Al", "As", "Al", "As", "Al", "As", "Al", "As", "Al", "As", "Al", "As", "Al", "As", "Al", "As", "Al", "As", "Al", "As", "Al", "As", "Al", "As", "As", "As", "As", "Al", "Al", "Al", "Al", "Al", "As", "Al", "As", "As", "As", "Al", "As", "As", "La", "La", "La", "Sn", "Sn", "Sn", "Sn", "Sn", "Sn", "Sn", "Sn", "La", "La", "Sn", "Sn", "Sn", "Sn", "Sn", "Sn", "La", "La", "Sn", "Sn", "Sn", "Sn", "Sn", "Sn", "La", "La"], "cartesian_positions_angstrom": [[1.07, 5.714, -17.302], [-1.235, 2.514, -17.343], [-5.052, 5.501, -16.738], [-3.19, 7.987, -16.328], [-0.008, 8.352, -15.458], [-4.146, 11.106, -15.281], [-5.834, 7.886, -14.84], [-0.262, 4.311, -14.71], [-1.744, 1.707, -13.968], [-1.984, 6.834, -13.936], [-4.195, 5.835, -13.976], [-3.949, 10.066, -12.251], [-4.1, 4.213, -12.094], [-2.114, 8.468, -12.042], [-5.937, 8.68, -12.025], [-1.964, 2.898, -11.901], [0.03, 4.339, -11.868], [-6.011, 7.117, -10.102], [-3.991, 11.346, -10.141], [-2.038, 7.077, -10.022], [2.022, 7.096, -9.969], [-4.05, 5.662, -10.052], [0.006, 5.728, -9.923], [-6.005, 8.513, -8.049], [-2.037, 8.516, -8.026], [-1.998, 2.853, -7.997], [-4.014, 9.966, -8.072], [-4.027, 4.247, -8.04], [0.011, 4.25, -7.984], [-4.014, 5.676, -6.021], [-2.007, 7.095, -6.021], [-8.028, 5.676, -6.021], [-6.021, 7.095, -6.021], [0.0, 5.676, -6.021], [-2.007, 1.419, -6.021], [-2.007, 8.514, -4.014], [-4.014, 4.257, -4.014], [-6.021, 8.514, -4.014], [-4.014, 9.934, -4.014], [-2.007, 2.838, -4.014], [0.0, 4.257, -4.014], [-4.014, 5.676, -2.007], [-2.007, 7.095, -2.007], [0.0, 0.0, -2.007], [-6.021, 7.095, -2.007], [0.0, 5.676, -2.007], [-2.007, 1.419, -2.007], [-2.007, 8.514, 0.0], [-4.014, 4.257, 0.0], [-6.021, 8.514, 0.0], [-4.014, 9.934, 0.0], [-2.007, 2.838, 0.0], [0.0, 4.257, 0.0], [-4.014, 5.676, 2.007], [-2.007, 7.095, 2.007], [-8.028, 5.676, 2.007], [-6.021, 7.095, 2.007], [0.0, 5.676, 2.007], [-2.007, 1.419, 2.007], [-2.007, 8.514, 4.014], [-4.014, 4.257, 4.014], [2.007, 2.838, 4.014], [-4.014, 9.934, 4.014], [-2.007, 2.838, 4.014], [0.0, 4.257, 4.014], [-4.014, 5.676, 6.021], [-2.007, 7.095, 6.021], [-8.028, 5.676, 6.021], [-6.021, 7.095, 6.021], [0.0, 5.676, 6.021], [-2.007, 1.419, 6.021], [0.013, 4.222, 7.986], [-4.003, 4.252, 8.011], [-3.992, 9.96, 8.044], [-1.993, 8.537, 7.995], [-5.984, 8.525, 8.008], [-2.014, 2.817, 8.067], [0.053, 5.786, 9.858], [3.978, 5.841, 9.949], [-1.999, 7.163, 9.974], [-3.894, 5.576, 10.075], [-5.904, 7.078, 10.021], [1.986, 7.237, 10.167], [-0.122, 4.134, 11.727], [-5.928, 8.84, 11.735], [-3.764, 4.35, 12.201], [-4.466, 10.801, 12.305], [-1.792, 6.78, 12.815], [-1.789, 2.355, 13.342], [-5.868, 5.581, 13.835], [0.549, 5.156, 14.117], [-4.204, 8.577, 13.903], [1.233, 2.666, 15.595], [-2.724, 5.243, 15.639], [-0.55, 8.48, 15.68], [3.378, 5.627, 15.784], [-5.631, 5.405, 17.229], [-1.802, 2.654, 17.158], [-3.637, 8.232, 17.207], [0.261, 5.5, 17.368], [-0.672, 8.399, 18.943], [3.366, 5.464, 18.845], [-2.663, 5.526, 18.986], [1.39, 2.69, 18.837], [-3.659, 8.32, 20.624], [0.318, 5.565, 20.665], [-5.71, 5.528, 20.57], [-1.61, 2.659, 20.526], [-2.636, 5.515, 22.231], [1.391, 2.736, 22.204], [-0.651, 8.415, 22.336], [3.391, 5.528, 22.292], [-5.631, 5.355, 23.931], [-1.761, 2.798, 23.829], [-3.706, 8.197, 24.096], [0.322, 5.585, 23.954]]}}, {"contact_face": "(110)", "contact_strains_percent": [-3.4, -3.4], "area_angstrom2": 91.1, "formula": "Al52As53La16Sn37", "electron_barrier_eV": 0.85, "hole_barrier_eV": 1.15, "interface_energy_J_per_m2": 0.6, "rough_electron_barriers_at_the_semiconductors_upper_and_lower_faces_from_the_field_in_its_middle_eV": [0.73, 0.96], "k_mesh": [4, 2, 1], "largest_force_eV_per_angstrom": 0.092, "relaxation_settled": true, "thickest_mixed_layer_angstrom": 0.0, "contact_atoms": 53, "contact_atoms_over_3.6_angstrom_from_the_semiconductors": 39, "structure_from_the_learned_potential": {"lattice_angstrom": [[8.028, 0.0, 0.0], [0.0, 11.353, 0.0], [2.1, -2.428, 42.757]], "species": ["Sn", "Sn", "Sn", "Sn", "Sn", "Sn", "La", "La", "Sn", "La", "Sn", "As", "Al", "As", "As", "As", "Al", "As", "Al", "Al", "As", "As", "Al", "As", "Al", "As", "Al", "Al", "Al", "Al", "Al", "Al", "As", "As", "As", "As", "Al", "As", "Al", "As", "Al", "As", "Al", "As", "Al", "As", "Al", "As", "Al", "As", "Al", "As", "Al", "As", "Al", "As", "Al", "As", "Al", "As", "Al", "As", "Al", "As", "Al", "As", "Al", "As", "Al", "As", "Al", "As", "Al", "As", "Al", "As", "Al", "As", "Al", "As", "Al", "As", "Al", "As", "Al", "As", "Al", "As", "Al", "As", "Al", "As", "As", "As", "As", "As", "Al", "Al", "Al", "Al", "Al", "Al", "As", "Al", "As", "Al", "As", "As", "Al", "As", "As", "Al", "Al", "As", "Al", "As", "La", "Sn", "Sn", "La", "La", "La", "Sn", "Sn", "Sn", "Sn", "Sn", "Sn", "La", "La", "La", "Sn", "Sn", "Sn", "Sn", "Sn", "Sn", "Sn", "Sn", "Sn", "La", "La", "La", "Sn", "Sn", "Sn", "Sn", "Sn", "Sn", "Sn", "Sn", "Sn", "La", "La", "La", "Sn", "Sn", "Sn"], "cartesian_positions_angstrom": [[1.907, 7.212, -16.447], [4.752, 3.463, -16.194], [4.549, 9.03, -16.296], [7.313, 5.406, -16.208], [7.129, 10.897, -16.081], [2.542, 1.982, -14.925], [7.53, 2.518, -14.672], [1.924, 10.088, -14.677], [7.162, 7.98, -14.59], [4.376, 6.201, -14.489], [4.935, 0.675, -13.923], [1.576, 7.063, -13.687], [1.997, 2.919, -12.175], [7.858, 4.179, -12.236], [4.088, 9.991, -12.136], [3.968, 4.358, -12.075], [6.203, 8.682, -12.049], [0.093, 10.229, -12.1], [5.801, 2.768, -11.877], [1.928, 8.614, -11.815], [2.049, 1.478, -10.121], [6.054, 7.113, -10.127], [7.996, 5.583, -10.159], [1.984, 7.044, -9.974], [4.031, 5.682, -10.046], [5.993, 1.369, -9.919], [3.995, 11.333, -10.016], [0.049, 11.431, -9.998], [2.028, 2.847, -8.053], [6.033, 8.505, -8.051], [1.977, 8.507, -7.997], [6.023, 2.865, -7.987], [0.01, 4.266, -8.068], [3.996, 9.896, -8.032], [8.026, 9.947, -8.035], [4.028, 4.284, -8.027], [0.0, 0.0, -6.021], [6.021, 7.095, -6.021], [0.0, 5.676, -6.021], [6.021, 1.419, -6.021], [4.014, 0.0, -6.021], [2.007, 7.095, -6.021], [4.014, 5.676, -6.021], [2.007, 1.419, -6.021], [2.007, 2.838, -4.014], [0.0, 9.934, -4.014], [2.007, 8.514, -4.014], [0.0, 4.257, -4.014], [6.021, 2.838, -4.014], [4.014, 9.934, -4.014], [6.021, 8.514, -4.014], [4.014, 4.257, -4.014], [4.014, 5.676, -2.007], [2.007, 1.419, -2.007], [4.014, 0.0, -2.007], [2.007, 7.095, -2.007], [8.028, 5.676, -2.007], [6.021, 1.419, -2.007], [8.028, 0.0, -2.007], [6.021, 7.095, -2.007], [6.021, 8.514, 0.0], [4.014, 4.257, 0.0], [6.021, 2.838, 0.0], [4.014, 9.934, 0.0], [2.007, 8.514, 0.0], [0.0, 4.257, 0.0], [2.007, 2.838, 0.0], [0.0, 9.934, 0.0], [0.0, 0.0, 2.007], [6.021, 7.095, 2.007], [0.0, 5.676, 2.007], [6.021, 1.419, 2.007], [4.014, 0.0, 2.007], [2.007, 7.095, 2.007], [4.014, 5.676, 2.007], [2.007, 1.419, 2.007], [2.007, 2.838, 4.014], [0.0, 9.934, 4.014], [2.007, 8.514, 4.014], [0.0, 4.257, 4.014], [6.021, 2.838, 4.014], [4.014, 9.934, 4.014], [6.021, 8.514, 4.014], [4.014, 4.257, 4.014], [4.014, 5.676, 6.021], [2.007, 1.419, 6.021], [4.014, 0.0, 6.021], [2.007, 7.095, 6.021], [0.0, 5.676, 6.021], [6.021, 1.419, 6.021], [0.0, 0.0, 6.021], [6.021, 7.095, 6.021], [8.002, 4.183, 8.013], [0.014, 9.993, 8.044], [4.01, 4.257, 8.042], [4.016, 9.926, 8.036], [1.993, 8.545, 7.979], [6.052, 8.546, 8.013], [5.974, 2.798, 8.043], [2.021, 2.817, 8.046], [0.014, 5.626, 9.969], [4.039, 5.746, 9.993], [1.971, 7.069, 9.916], [0.032, 11.422, 10.047], [6.078, 7.106, 10.011], [3.926, 11.213, 10.114], [5.939, 1.344, 10.118], [2.063, 1.476, 10.16], [5.883, 2.943, 11.995], [0.103, 4.282, 12.048], [7.995, 10.029, 12.039], [1.703, 8.271, 12.01], [6.074, 8.42, 12.086], [3.766, 9.706, 12.153], [2.257, 3.057, 12.124], [4.144, 4.709, 12.188], [5.736, 11.248, 13.681], [1.063, 6.214, 13.88], [3.786, 2.306, 14.392], [1.581, 11.331, 14.423], [3.882, 7.442, 14.492], [6.635, 4.077, 14.759], [6.872, 7.78, 14.782], [1.39, 2.896, 16.164], [1.391, 8.598, 16.21], [6.944, 1.089, 16.334], [3.994, 10.302, 16.313], [3.988, 4.765, 16.37], [4.034, 1.833, 17.93], [6.713, 9.453, 17.826], [1.258, 5.71, 17.826], [6.573, 3.907, 18.02], [1.358, 11.383, 17.839], [4.015, 7.564, 17.937], [6.657, 0.94, 19.639], [1.31, 8.488, 19.603], [3.9, 4.695, 19.668], [4.045, 10.357, 19.638], [6.608, 6.636, 19.589], [1.303, 2.877, 19.587], [1.309, 11.345, 21.231], [3.937, 7.542, 21.368], [6.649, 3.773, 21.419], [3.984, 1.862, 21.39], [6.632, 9.438, 21.383], [1.231, 5.701, 21.29], [3.94, 10.378, 23.111], [6.53, 6.635, 23.204], [1.319, 2.759, 23.141], [1.195, 8.547, 23.046], [3.924, 4.667, 23.019], [6.709, 0.886, 23.113], [6.574, 9.511, 24.973], [1.273, 5.714, 24.694], [4.03, 1.824, 24.839], [1.365, 11.227, 24.741], [3.856, 7.704, 24.772], [6.706, 3.743, 24.859]]}, "structure_relaxed_in_r2scan": {"lattice_angstrom": [[8.028, 0.0, 0.0], [0.0, 11.353, 0.0], [2.101, -2.459, 42.871]], "species": ["Sn", "Sn", "Sn", "Sn", "Sn", "Sn", "La", "La", "Sn", "La", "Sn", "As", "Al", "As", "As", "As", "Al", "As", "Al", "Al", "As", "As", "Al", "As", "Al", "As", "Al", "Al", "Al", "Al", "Al", "Al", "As", "As", "As", "As", "Al", "As", "Al", "As", "Al", "As", "Al", "As", "Al", "As", "Al", "As", "Al", "As", "Al", "As", "Al", "As", "Al", "As", "Al", "As", "Al", "As", "Al", "As", "Al", "As", "Al", "As", "Al", "As", "Al", "As", "Al", "As", "Al", "As", "Al", "As", "Al", "As", "Al", "As", "Al", "As", "Al", "As", "Al", "As", "Al", "As", "Al", "As", "Al", "As", "As", "As", "As", "As", "Al", "Al", "Al", "Al", "Al", "Al", "As", "Al", "As", "Al", "As", "As", "Al", "As", "As", "Al", "Al", "As", "Al", "As", "La", "Sn", "Sn", "La", "La", "La", "Sn", "Sn", "Sn", "Sn", "Sn", "Sn", "La", "La", "La", "Sn", "Sn", "Sn", "Sn", "Sn", "Sn", "Sn", "Sn", "Sn", "La", "La", "La", "Sn", "Sn", "Sn", "Sn", "Sn", "Sn", "Sn", "Sn", "Sn", "La", "La", "La", "Sn", "Sn", "Sn"], "cartesian_positions_angstrom": [[1.902, 7.207, -16.454], [4.725, 3.452, -16.31], [4.534, 9.032, -16.313], [7.321, 5.398, -16.234], [7.076, 10.915, -16.072], [2.554, 1.998, -14.916], [7.505, 2.536, -14.675], [1.891, 10.051, -14.695], [7.176, 7.947, -14.564], [4.359, 6.15, -14.55], [4.929, 0.67, -13.896], [1.582, 6.989, -13.64], [1.995, 2.938, -12.171], [7.86, 4.194, -12.218], [4.09, 9.997, -12.131], [3.979, 4.367, -12.082], [6.206, 8.67, -12.04], [0.093, 10.226, -12.095], [5.817, 2.79, -11.853], [1.926, 8.613, -11.823], [2.05, 1.486, -10.113], [6.056, 7.119, -10.108], [7.999, 5.588, -10.152], [1.989, 7.05, -9.971], [4.037, 5.689, -10.054], [5.999, 1.366, -9.912], [3.993, 11.336, -10.023], [0.055, 11.425, -10.001], [2.029, 2.848, -8.057], [6.036, 8.507, -8.054], [1.982, 8.508, -8.003], [6.021, 2.864, -7.994], [0.009, 4.266, -8.056], [4.0, 9.902, -8.027], [8.03, 9.95, -8.026], [4.027, 4.287, -8.025], [0.0, 0.0, -6.021], [6.021, 7.095, -6.021], [0.0, 5.676, -6.021], [6.021, 1.419, -6.021], [4.014, 0.0, -6.021], [2.007, 7.095, -6.021], [4.014, 5.676, -6.021], [2.007, 1.419, -6.021], [2.007, 2.838, -4.014], [0.0, 9.934, -4.014], [2.007, 8.514, -4.014], [0.0, 4.257, -4.014], [6.021, 2.838, -4.014], [4.014, 9.934, -4.014], [6.021, 8.514, -4.014], [4.014, 4.257, -4.014], [4.014, 5.676, -2.007], [2.007, 1.419, -2.007], [4.014, 0.0, -2.007], [2.007, 7.095, -2.007], [8.028, 5.676, -2.007], [6.021, 1.419, -2.007], [8.028, 0.0, -2.007], [6.021, 7.095, -2.007], [6.021, 8.514, 0.0], [4.014, 4.257, 0.0], [6.021, 2.838, 0.0], [4.014, 9.934, 0.0], [2.007, 8.514, 0.0], [0.0, 4.257, 0.0], [2.007, 2.838, 0.0], [0.0, 9.934, 0.0], [0.0, 0.0, 2.007], [6.021, 7.095, 2.007], [0.0, 5.676, 2.007], [6.021, 1.419, 2.007], [4.014, 0.0, 2.007], [2.007, 7.095, 2.007], [4.014, 5.676, 2.007], [2.007, 1.419, 2.007], [2.007, 2.838, 4.014], [0.0, 9.934, 4.014], [2.007, 8.514, 4.014], [0.0, 4.257, 4.014], [6.021, 2.838, 4.014], [4.014, 9.934, 4.014], [6.021, 8.514, 4.014], [4.014, 4.257, 4.014], [4.014, 5.676, 6.021], [2.007, 1.419, 6.021], [4.014, 0.0, 6.021], [2.007, 7.095, 6.021], [0.0, 5.676, 6.021], [6.021, 1.419, 6.021], [0.0, 0.0, 6.021], [6.021, 7.095, 6.021], [8.006, 4.189, 8.003], [0.019, 10.002, 8.04], [4.01, 4.268, 8.036], [4.024, 9.933, 8.03], [1.998, 8.552, 7.98], [6.061, 8.553, 8.014], [5.975, 2.807, 8.038], [2.025, 2.816, 8.057], [0.019, 5.63, 9.967], [4.062, 5.749, 10.006], [1.985, 7.065, 9.887], [0.03, 11.43, 10.056], [6.089, 7.124, 9.996], [3.933, 11.236, 10.106], [5.948, 1.371, 10.082], [2.063, 1.484, 10.159], [5.907, 2.904, 12.011], [0.132, 4.265, 12.016], [7.981, 10.037, 12.049], [1.703, 8.298, 11.958], [6.085, 8.401, 12.089], [3.778, 9.71, 12.117], [2.31, 3.071, 12.123], [4.189, 4.724, 12.185], [5.712, 11.24, 13.763], [1.037, 6.226, 13.794], [3.738, 2.287, 14.421], [1.589, 11.324, 14.436], [3.837, 7.446, 14.476], [6.612, 4.078, 14.722], [6.826, 7.675, 14.775], [1.4, 2.943, 16.126], [1.32, 8.556, 16.183], [6.971, 1.14, 16.38], [3.962, 10.297, 16.351], [4.009, 4.781, 16.349], [4.019, 1.852, 17.969], [6.709, 9.445, 17.832], [1.287, 5.713, 17.896], [6.571, 3.938, 17.98], [1.376, 11.315, 17.819], [4.004, 7.58, 17.949], [6.639, 0.934, 19.653], [1.307, 8.483, 19.612], [3.9, 4.674, 19.697], [4.052, 10.336, 19.643], [6.606, 6.661, 19.623], [1.264, 2.862, 19.607], [1.317, 11.322, 21.23], [3.929, 7.537, 21.414], [6.635, 3.768, 21.427], [3.957, 1.878, 21.432], [6.624, 9.438, 21.377], [1.225, 5.698, 21.338], [3.946, 10.377, 23.166], [6.498, 6.601, 23.215], [1.314, 2.761, 23.169], [1.229, 8.524, 23.057], [3.91, 4.687, 23.09], [6.715, 0.888, 23.185], [6.603, 9.435, 24.938], [1.23, 5.714, 24.776], [4.016, 1.828, 24.879], [1.374, 11.207, 24.791], [3.869, 7.65, 24.842], [6.706, 3.723, 24.915]]}}], "notes_on_the_results": {"notes": ["in cell 1 the two interfaces together are rich in the semiconductor's anions, as the search could choose among a face's endings and add atoms; a real contact with fewer to draw on could have another barrier", "the search could add or remove atoms at the chemical potentials given, as if from a reservoir, and the interface energy includes what that gained; had the two crystals been their only source, with pure elements left over, the same cells would give 1.11 J/m², or less if those elements reacted in turn"]}, "run_times": ["structure search with the learned potential PET-MAD, 2 runs (116 to 158 atoms): 493 to 858 s each on 16 vCPUs (AMD EPYC).", "r²SCAN relaxation in our DFT code, 2 runs (116 to 158 atoms): 110 to 148 s each on 16 vCPUs (AMD EPYC).", "r²SCAN single point in our DFT code (116 atoms): 617 s on 16 vCPUs (AMD EPYC).", "r²SCAN single point in our DFT code (158 atoms): 252 s on 16 vCPUs (AMD EPYC)."]}